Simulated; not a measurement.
{"formula": "BaCaRh2Si2", "space_group": "P4mm", "property": "Bader charges", "method": {"name": "r²SCAN+rVV10, with Bader's analysis of the density", "program": "our DFT code", "known_error": "In our tests on over 100 crystals, our DFT code's and VASP's mean charges of an element differed by 0.01 e in the median, and by about 0.3 e at most, in perchlorates, where our DFT code's match a calculation with all the electrons."}, "notes": ["Sites are numbered by element in the order of the structure's list, and are given only where an element's atoms differ by 0.05 e or more.", "A Bader charge is not an oxidation state: in a salt it's usually smaller, and in an alloy it also counts how the atoms share the space.", "Our own script averages the atoms' charges, and gives any maximum of the density on a bond between two like atoms of a non-metal or metalloid to those atoms."], "caution": "Some of these results are doubtful; see the notes after them.", "structure": {"cell": {"a": 4.074, "c": 8.543}, "sites": [["Ba", "1a", 0, 0, 0], ["Ca", "1b", 0.5, 0.5, 0.3808], ["Rh", "2c", 0.5, 0, 0.656], ["Si", "1a", 0, 0, 0.51], ["Si", "1b", 0.5, 0.5, 0.7982]], "relaxed_in": "r²SCAN+rVV10", "starting_structure": "a calculated one from the Open Quantum Materials Database"}, "values": {"mean_charges_e": null}, "ground_state": {"method": "r²SCAN+rVV10", "program": "our DFT code", "energy_above_hull_meV_per_atom": 23, "magnetic_order": "ferromagnetic", "kind_of_order_is_decided_in_this_method": false}, "notes_on_the_results": {"notes": ["A run for this analysis departs from the ground state's: a moment differs by 0.34 μB. So one of the two isn't converged, or they are in different states. For that reason its figures, which follow, don't count as the crystal's values.", "Bader charges, in e, as each element's mean: Ba +1.04, Ca +1.25, Rh −1.05 and Si −0.10.", "Where an element's atoms differ, their charges by site are: Si1 −0.15 and Si2 −0.04.", "The atoms' regions have mean volumes, in Å³, of: Ba 33.3, Ca 18.9, Rh 19.8 and Si 25.0.", "The remaining notes are on the crystal's structure and ground state.", "The magnetic order is undecided, since no order with opposed spins was tried. DFT often gives a metal weak moments that the real one lacks, so this one's may not be real."]}, "run_times": {"this_property": ["Our DFT code, r²SCAN+rVV10 single point with Bader charges, 2 runs (6 atoms, 576 k-points, spin-polarised): 1.9 to 2.0 min each on 4 vCPUs (AMD EPYC)."]}}